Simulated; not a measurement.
{"formula": "Ba5As3", "space_group": "P6_3/mcm", "property": "relaxed structure and formation energy", "method": {"name": "r²SCAN+rVV10", "program": "dft", "known_error": "On compounds with a large volume per atom in our tests, it missed measured formation enthalpies by 0.06 eV per atom and volumes by 1.7% on average. Its competing phases and elements may have used any of our builds. Put on one zero, their energies agreed within 0.13 meV per atom in nine of ten, but about one magnetic run in fifty ended in another state."}, "notes": ["A learned potential took the relaxation's first steps, and DFT finished it. No distortion of lower symmetry was looked for, except any that an order of spins or orbitals brings, so the crystal may be unstable against one.", "A label such as Ba1 counts that element's sites, in the structure's order.", "The formation energy is relative to bcc Ba and grey As.", "Our list of phases has no other structure of this formula, so none was compared.", "Its gap is called direct or indirect in the zone of the magnetic cell, which is twice as large as the crystal's primitive cell and folds its bands.", "r²SCAN+rVV10 can choose the wrong magnetic order, or give one to a crystal that really has none."], "structure": {"cell": {"a": 9.47, "c": 7.605}, "sites": [["Ba", "4d", "1/3", "2/3", 0], ["Ba", "6g", 0.2578, 0, 0.25], ["As", "6g", 0.608, 0, 0.25]], "relaxed_in": "r²SCAN+rVV10", "before_relaxation": {"source": "a calculated one from the Materials Project", "space_group": "P6_3/mcm", "cell": {"a": 9.548, "c": 7.753}, "sites": [["Ba", "4d", "1/3", "2/3", 0], ["Ba", "6g", 0.2574, 0, 0.25], ["As", "6g", 0.6077, 0, 0.25]]}}, "values": {"formation_energy_eV_per_atom": -1.29, "energy_above_hull_meV_per_atom": 0, "cohesive_energy_eV_per_atom": 3.83, "band_gap_eV": 0.58, "gap_is_direct": false, "least_direct_gap_eV": 0.66, "density_g_per_cm3": 5.12, "volume_Å3_per_atom": 36.92, "magnetic_order": "antiferromagnetic", "kind_of_order_is_decided_in_this_method": false, "net_moment_μB_per_formula_unit": 0.0, "dimensions_of_bonding": 3, "is_polar": false, "nearest_neighbours_Å": {"Ba–As": 3.27}, "neighbours": {"Ba1": "6 As at 3.48 Å [BaAs₆ octahedron, angles 77 to 99°]", "Ba2": "5 As (2 at 3.27, 1 at 3.32 and 2 at 4.01 Å)", "As": "9 Ba (7 at 3.27 to 3.48 and 2 at 4.01 Å)"}, "shortest_distances_of_other_pairs_Å": {"Ba–Ba": 3.8}, "lowest_mixture_of_other_formulas": [{"formula": "Ba20As13", "space_group": "Fdd2", "share_of_atoms": 0.952, "formation_energy_eV_per_atom": -1.345, "structure_is_from": "the Materials Project"}, {"formula": "Ba", "share_of_atoms": 0.048}], "energy_above_that_mixture_meV_per_atom": -10}, "notes_on_the_results": {"notes": ["The hull is built from a list of measured and predicted phases of these elements, in the same method. Most of those were relaxed by a learned potential and then loosely by DFT, which in a few left the potential's cell as it was. Unlike the crystal, the competing phases and elements weren't searched for opposed orders of spins that no one atom holds, which could lower some of them.", "Another order may be lowest once the structure distorts, so the kind of order isn't decided.", "The relaxed crystal is itself among the listed phases, one from the Materials Project, and the Materials Project or the COD lists a sample in its space group.", "Each spin is spread over several atoms or lies between them. The spin density's absolute value adds up to 0.88 μB per formula unit, and the moments within atomic spheres, without their signs, to 0.09. The state that counts as parallel spins has a net moment of 1.00 μB per formula unit.", "In a separate calculation of its elastic constants, with parallel spins, a strained cell relaxed to 3 meV per atom below this state, so the crystal would distort."]}, "run_times": {"relaxation_and_ground_state": ["r²SCAN+rVV10 single point, 25 runs: from 13 s (16 atoms, 36 k-points, light settings) to 2.9 min (32 atoms, 48 k-points, spin-polarised) on 4 vCPUs, summing to 24 min.", "r²SCAN+rVV10 single point, 5 runs (32 atoms, spin-polarised): from 15 s (18 k-points, light settings) to 5.6 min (144 k-points) on 16 vCPUs, summing to 10 min.", "r²SCAN+rVV10 single point (32 atoms, 32 k-points, spin-polarised, light settings): 5 s on one H100 GPU.", "r²SCAN+rVV10 relaxation, 4 runs: from 10 s (16 atoms, 80 k-points, spin-polarised, 2 steps) to 79 s (32 atoms, 48 k-points, spin-polarised, 3 steps) on 16 vCPUs, summing to 2.0 min.", "r²SCAN+rVV10 relaxation, 2 runs (16 atoms): 19 s (80 k-points, 3 steps) and 43 s (36 k-points, 6 steps) on 4 vCPUs (AMD EPYC).", "r²SCAN+rVV10 single point with band energies, 3 runs (32 atoms, 48 k-points, spin-polarised): from 1.8 min (bands at 11 k-points) to 9.7 min (bands at 29 k-points) on 16 vCPUs (Intel Xeon), summing to 16 min.", "Together these used 9.3 vCPU-hours and 5 s of an H100."]}}